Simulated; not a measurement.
{"property": "structure and energy of a dislocation's core", "host": "W", "host_structure": "bcc", "dislocation": "⟨100⟩ edge dislocation", "burgers_vector": "⟨100⟩, 3.15 Å long", "line": "⟨011⟩", "glide_plane": "{011}", "series": "The ⟨100⟩ edge dislocation by host and by form, and the dislocations of W.", "cell": "A periodic cell of 294 atoms, 4.5 Å long along the line, has two straight dislocations of opposite sign. Each lies 20 Å from the nearest other, and the cell was strained to cancel its mean normal stresses across the line, which leaves shear stresses of up to 0.7 GPa.", "method": "Plane-wave PAW DFT, at 0 K, with no vibrations or spin–orbit coupling. Every run has a cutoff of 330 eV (the middle of its fade, and below the program's default for many elements), with the DFT code's larger frozen core for W, and Gaussian smearing of 0.25 eV. PBEsol relaxed the structures, at its own lattice. The values in r²SCAN and RPBE are single points on those, scaled to each one's own volume. Each supercell's energy follows the DFT code's search for lower electronic states, magnetic ones included. Forces are under 0.005 eV/Å on a 1×1×4 k-mesh that is shifted by a quarter step. The final energies are on nine shifted meshes, of 1×1×8 in PBEsol, r²SCAN and RPBE. Their mean stands for one with 3×3 points across the line, and twice as many along it as each has.", "search": "Classical potentials, fitted to other crystals of this sort or to this one, relaxed 120 starts from elasticity, some after heating. DFT relaxed 2 of their lowest results. Only neutral cells of this period were tried.", "definition": "Energies are for each Å of one dislocation, as the mean of the two. The excess is over the same atoms in the perfect crystal, and depends on this cell. The core's energy is that less the array's anisotropic elastic energy, such that a lone dipole of width d along x has 2 E_core + 2 K ln(d/b). So it depends on the choice of b as the core's radius. The excess volume is the cell's over the crystal's for the same atoms, at the crystal's length along the line. It includes the change that would cancel the final meshes' mean normal stresses across the line, by linear elasticity.", "known_errors": "Three cores were compared with electron micrographs, within a check that failed on semiconductors. r²SCAN makes Al's Lomer core compact, as seen. In PBEsol, Ti's prismatic edge is 7% too narrow, and the partials of Al's 60° dislocation are 24% too far apart (18–36% by other fits, with 30% allowed). Energies, bond lengths and all other cores, including every bcc one, are unchecked. In 24 cores of bcc metals, a cell with about a third fewer atoms changed the core's energy by 0.02 eV/Å (4%) on average. Those tests of size had coarser k-meshes. The structure and its widths are from the relaxation's coarse mesh. In 58 tests of r²SCAN, PBEsol and RPBE on small cells, these settings gave forces within 0.5% of those at 600 eV with the default cores.", "excess_energy_eV_per_ang": {"PBEsol": 3.027, "r²SCAN": 3.144, "RPBE": 2.842}, "agreement": "They span 0.302 eV/Å, or 10% of their mean size.", "in_PBEsol": {"core_energy_eV_per_ang": 0.978, "elastic_energy_eV_per_ang": 2.049, "prefactor_K_eV_per_ang": 1.102, "excess_volume_ang3_per_ang": 4.6, "crystal": {"lattice_ang": {"a": 3.155}, "stiffness_GPa": {"C11": 545, "C12": 210, "C44": 151}}}, "structure_in_PBEsol": {"about": "z is along the line, and y normal to {011}. The atoms nearest to a core are given as element, x, y and z in Å from its middle, and Löwdin charge in e (less the cell's mean).", "cell_ang": [[33.44, 0.0, 0.0], [0.08, 31.21, 2.23], [0.0, 0.0, 4.46]], "one of the two cores": {"atoms_unlike_the_crystal's_by_common_neighbour_analysis_in_4.46_ang_of_line": {"other": 10}, "least_and_greatest_Voronoi_volume_percent_over_the_crystal's": [-5.7, 24.5], "atoms": ["W -0.61 -1.23 0.00 -0.08", "W 0.76 -1.41 2.23 -0.09", "W 1.48 1.04 2.23 -0.01", "W -1.44 1.27 4.46 -0.04", "W -2.01 -1.06 2.23 -0.02", "W 2.16 -1.24 4.46 -0.04", "W -0.64 3.04 2.23 0.01", "W 1.00 3.11 0.00 0.01", "W 3.15 1.13 0.00 -0.01", "W -3.10 1.29 2.23 -0.01", "W -0.70 -3.53 2.23 -0.01", "W -3.50 -0.96 0.00 0.00", "W 0.81 -3.57 0.00 0.00", "W 3.62 -1.12 2.23 -0.01", "W -2.17 -3.39 0.00 0.00", "W 2.32 -3.53 2.23 -0.01", "W 2.78 3.27 2.23 0.01", "W -2.85 3.41 0.00 0.00", "W -3.66 -3.26 2.23 0.00", "W -4.73 1.36 0.00 0.00", "W 4.77 1.22 2.23 0.00", "W -4.99 -0.88 2.23 0.01", "W 3.80 -3.42 0.00 -0.01"]}}, "run_times": ["PBEsol relaxations of a clean dipole's atoms and cell, in the DFT code, which lacked memory, which ended unfinished, 2 runs: 1,237 to 1,786 s each on 16 vCPUs (AMD EPYC).", "PBEsol relaxations of a clean dipole's atoms and cell, in the DFT code, 2 runs (294 atoms): 1,390 to 1,663 s each on 32 vCPUs (AMD EPYC).", "PBEsol single point of a clean dipole, with a search for lower electronic states, in the DFT code, 9 runs (294 atoms): 75 to 80 s each on one H100.", "r²SCAN single point of a clean dipole, with a search for lower electronic states, in the DFT code, 9 runs (294 atoms): 137 to 156 s each on one H100.", "RPBE single point of a clean dipole, with a search for lower electronic states, in the DFT code, 9 runs (294 atoms): 83 to 94 s each on one H100."]}